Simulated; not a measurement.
{"formula": "Cu2ZnSiTe2S2", "space_group": "C2", "property": "point defect", "of": {"defect": "Te vacancy"}, "method": {"name": "r²SCAN supercell at one k-point, searched from several starting structures in PBEsol, corrected for its size, and set against HSE06's band edges", "program": "VASP 6.6.1, with our DFT code for the band edges and the permittivity, and pydefect 0.10.1 for the correction", "known_error": "Seven anion vacancies' levels were 0.6 eV from measured ones on average; formation energies were 0.5 eV off for Schottky and Frenkel pairs, nearly all in halides, and a like calculation of neutral oxygen vacancies was 0.8 eV off."}, "notes": ["Charges from +2 to 0 were calculated, in a supercell of 48 atoms whose images lie 10.5 Å apart. There, at one mean-value k-point, away from Γ, VASP relaxed seven defect structures with PBEsol, and then, with r²SCAN, the best at each charge that the defect held. A relaxation stops, often at its first step in the second functional, once it is predicted to gain under 4 meV more in the first or 8 meV in the second, and that gain is counted. One that runs out of steps may have up to 50 meV left. The size correction (after Kumagai and Oba) uses a static permittivity of 10.8 to 11.4 by axis.", "The remaining notes are on the crystal's structure and ground state.", "r²SCAN puts Cu's and Ag's filled d levels too high, so such a compound's gap is typically 0.6 to 1.1 eV too narrow, and can close."], "caution": "Some of these results are doubtful; see the notes after them.", "values": {"host_band_gap_eV": 1.78, "stable_charges": null, "transition_levels": [{"charges": "+2/0", "above_valence_band_eV": 0.27, "below_conduction_band_eV": 1.51}], "formation_energy_with_fermi_level_at_valence_band_top_eV": {"+2": 1.63, "+1": 2.18, "0": 2.17}, "formation_energy_with_fermi_level_in_mid_gap_eV": 2.17, "growth_for_these_energies": {"favours_the_defect": "most", "chemical_potentials_from_elements_at_0_K_eV": {"Te": -0.18}, "in_equilibrium_with": ["the phases into which the crystal would decompose, in its place", "solid Cu₄Si from our own calculations", "solid SiS₂ from the Materials Project", "solid ZnTe from the Materials Project", "solid Cu₃SiTe₄ from Alexandria", "solid Cu₂ZnSiS₄ from the Materials Project"]}, "capture_of_a_carrier": {"charge_before": 2, "captures": "electron", "zero_phonon_line_eV": 1.23, "relaxation_energy_eV": 0.25, "mean_phonon_energy_meV": 28, "huang_rhys_factor": 9.0, "classical_barrier_to_nonradiative_capture_eV": 0.97, "emission_peak_if_radiative_eV": 0.98, "emission_width_at_300_K_eV": 0.28}}, "structure": {"cell": {"a": 12.405, "b": 5.602, "c": 5.575, "beta": 115.35}, "sites": [["Cu", "4c", 0.2496, 0, 0.3062], ["Zn", "2a", 0, 0.4745, 0], ["Si", "2b", 0, 0.0402, 0.5], ["Te", "4c", 0.1335, 0.7689, 0.871], ["S", "4c", 0.1192, 0.245, 0.383]], "relaxed_in": "r²SCAN", "starting_structure": "a calculated one from the Open Quantum Materials Database"}, "ground_state": {"method": "r²SCAN", "program": "our DFT code", "energy_above_hull_meV_per_atom": 54, "magnetic_order": "none"}, "notes_on_the_results": {"notes": ["Aligned by the mean electrostatic potential, HSE06's valence-band top lies 0.55 eV below r²SCAN's, and its conduction-band bottom 0.12 eV above r²SCAN's, whose gap is 1.11 eV with the supercell's settings. These values leave out spin–orbit coupling, which narrows the ground state's gap by 0.07 eV. Unless it is said below, a deep level stays put while those edges move, so its depth changes by that edge's shift.", "The level (+2/0) takes more than one electron at once (negative U), and there the charge +1 lies 0.28 eV higher.", "At a charge of +2, one Si atom nearby moves 1.0 Å away from the site, and then has 2 S at 2.12 to 2.15 Å and 1 Te at 2.48 Å. At a charge of 0, its nearest Si (at first 2.53 Å away) moves about 0.45 Å inwards, its 2 nearest Cu (at first 2.57 Å away) move about 0.45 Å outwards, and its nearest Zn (at first 2.65 Å away) moves about 0.5 Å outwards.", "These energies put the crystal 54 meV per atom above its competing phases of other formulas, so it is taken as level with them, which narrows the chemical potentials' range or fixes them.", "At a charge of +2 the defect can capture an electron from the conduction-band bottom, which frees 1.23 eV. The atoms then move, by 3.3 amu^½ Å in mass-weighted distance, and give 0.25 eV to phonons, so the emission peaks at 0.98 eV. Of that relaxation, 0.04 eV is the correction for the cell's size, mostly for the ions' polarisation beyond it. The motion and its forces are only those within the cell. By the forces that set off that motion, the phonons' mean energy is 28 meV, and so the Huang–Rhys factor is 9.0. That makes the band 0.20 eV wide at half its height in the cold, and 0.28 eV at 300 K. The two states' parabolas cross 0.97 eV up, which is the classical barrier to capture without light. Any error in HSE06's gap passes into these energies. This capture is at the level (+2/+1), 0.55 eV above the valence-band top and 1.23 eV below the conduction-band bottom. That isn't among the levels above, since the state at a charge of +1 misses being stable by 0.28 eV where it comes nearest. In that state, with one unpaired electron and 41% of the atoms' spin on one Si and one Cu, one Si atom nearby moves 1.2 Å away from the site, and then has 2 S at 2.19 Å and 1 Te at 2.53 Å. Stiff modes rule the phonons' mean energy, so the Huang–Rhys factor is a lower bound. In our tests in GaN, this method's emission peaks were 0.15 to 0.9 eV too low.", "No run was made at a negative charge, since the search stops where PBEsol shows no level of the defect's own for more electrons, so such a state isn't ruled out. That near the valence-band top, and at so high a charge, (+2/0) may not lie in the gap at all, given the error of the correction for the cell's size.", "A separate search, for the crystal's doping limits, found this defect lower, with a formation energy at the valence-band top of 4.72 eV at a charge of −2. So which charges are stable isn't settled, nor is any level or energy that this undercuts. With the Fermi level at the conduction-band bottom, S on Te's site and a distant vacancy of S together cost 1.3 eV less, so there this vacancy may turn into such a pair.", "These numbers aren't settled, and are only for information. The charges that came out stable are +2 and 0.", "No growth is in equilibrium with so unstable a crystal. Its own atoms' chemical potentials are on average 0.05 eV higher than those that are used, and one element's may be many times that, which would shift the formation energies, but not the levels.", "The level (+2/0) lies inside r²SCAN's own valence band, and would leave the gap if it moved with that edge to HSE06's. Only the nearest neighbours are listed, so longer bonds may be left out."]}, "run_times": {"this_property": ["Our DFT code, r²SCAN single point (8 atoms, 48 k-points): 9 s on 4 vCPUs (Intel Xeon 6975P-C).", "Our DFT code, HSE06 single point with band energies (8 atoms, 100 k-points, bands at 3 k-points): 2.0 min on 16 vCPUs (AMD EPYC).", "Our DFT code, r²SCAN single point with band energies (8 atoms, 135 k-points, bands at 4 k-points): 13 s on 4 vCPUs (AMD EPYC).", "Our DFT code, r²SCAN DFPT Γ-point phonons, permittivity and Born charges with their ground state (8 atoms, 128 k-points, further k-points of its own for the field's response): 2.9 min on 4 vCPUs (AMD EPYC 9R45).", "pydefect, finite-size charge corrections, 8 runs: 2 to 3 s each on 4 vCPUs, summing to 17 s.", "Its runs, timed or not, include those on the perfect crystal, and any on an element, but not those behind its hull of competing phases."]}}